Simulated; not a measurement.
{"material": "amorphous B₀.₈Ca₀.₂O₁.₄ on 4H-SiC", "family": "amorphous insulators on GaN and silicon carbide", "design": {"channel": "4H-SiC", "host": "B", "guest": "Ca", "share": 0.2, "nitrogen": 0}, "what": "one cell of amorphous B₀.₈Ca₀.₂O₁.₄", "formula": "Ca11B44O77", "method": "Quenched from the melt with the learned potential PET-MAD, which also gave the vibrations, and relaxed with its cell in r²SCAN (our DFT code). The gap with vibrations is from one snapshot, so its difference from the gap at rest is noisy. A gap is at Γ. It passes over one filled level for every 20 anions, and up to as many empty ones that are spread over fewer than ten atoms. The optical permittivity is from r²SCAN in VASP.", "check_against_measurements": {"summary": "Barriers for holes were compared with 18 photoemission values from three groups, mostly of simple oxides on GaN. A change of insulator within one group's values was 0.63 eV off, against 1.03 eV for predicting no change, but among the metal oxides alone it was hardly better than predicting no change. Barriers for electrons failed the same check (1.6 eV off, no better than no change), and oxynitrides, the interface's own dipole and the other properties are unchecked.", "properties": {"barrier for holes": {"bar": "missed, with an error in a change of 0.63 eV, where 0.5 was allowed and predicting no change gives 1.03", "least_change_taken_as_resolved": "0.65 eV"}}, "failed": {"barrier for electrons": "an error in a change of 1.63 eV, against a bar of 0.50 and 1.60 for predicting no change"}}, "known_limit": "Against 12 measured cases on GaN and SiC, ten of this method's conduction edges were within about 0.8 eV, as often high as low. MgO's was about 3 eV too low, and that of an oxide of Al and Ti 1.5 eV too high. So a change in the barrier for electrons between insulators was no better than predicting none.", "caveats": ["By our own rule, a cell is partly crystallised if its cations' strongest Bragg peak is over half a perfect crystal's. Glassy ones have 0.15 to 0.4 of it, and some lie between.", "The hybrid's gaps of these glasses can miss those of real films by about 2 eV either way. Silica's is 9.9 eV against a measured 8.9 (Afanas'ev and Stesmans, 2000), and MgO's barriers on GaN are 2.3 eV for holes and 0.1 for electrons, against a measured 1.2 and 2.8 (Supardan and colleagues, 2019)."], "quench_ps": 14.7, "partly_crystallised": false, "density_g_cm3": 1.889, "optical_permittivity_zz": 2.178, "gap_ev": {"r2scan": 5.304, "hse06": 6.345, "dielectric_dependent_pbe0": 9.128, "dielectric_dependent_pbe0_with_vibrations": 8.93}, "cations": {"B": {"anions_around": 3.0, "median_bond_angstrom": 1.371}, "Ca": {"anions_around": 6.273, "median_bond_angstrom": 2.396}}, "largest_force_left_ev_angstrom": 0.178, "structure_from_learned_potential": {"lattice_angstrom": [[12.446, 0.0, 0.0], [0.0, 12.446, 0.0], [0.0, 0.0, 12.446]], "sites_fractional": [["B", 0.6242, 0.1694, 0.6886], ["B", 0.8173, 0.2971, 0.1977], ["B", 0.9439, 0.1692, 0.5359], ["O", 0.391, 0.7377, 0.0228], ["O", 0.4371, 0.3766, 0.7407], ["B", 0.205, 0.887, 0.8401], ["B", 0.3965, 0.2815, 0.1164], ["B", 0.53, 0.985, 0.7171], ["Ca", 0.5962, 0.5039, 0.5538], ["O", 0.9125, 0.3953, 0.6755], ["O", 0.4249, 0.62, 0.8689], ["B", 0.7799, 0.0686, 0.6037], ["O", 0.0139, 0.5315, 0.0251], ["O", 0.752, 0.414, 0.5631], ["O", 0.395, 0.2687, 0.5883], ["O", 0.4314, 0.7831, 0.3919], ["O", 0.0038, 0.0853, 0.8212], ["O", 0.9165, 0.0328, 0.0245], ["B", 0.5529, 0.2831, 0.0123], ["O", 0.8526, 0.6082, 0.0928], ["B", 0.0986, 0.7218, 0.302], ["O", 0.4684, 0.5978, 0.4264], ["Ca", 0.8608, 0.7588, 0.2559], ["O", 0.8494, 0.9008, 0.1461], ["O", 0.3313, 0.3246, 0.1948], ["B", 0.1173, 0.0548, 0.3717], ["O", 0.3066, 0.8922, 0.8756], ["O", 0.8212, 0.9021, 0.3727], ["O", 0.2808, 0.5533, 0.4128], ["Ca", 0.9582, 0.8624, 0.4955], ["O", 0.516, 0.2023, 0.9513], ["O", 0.9333, 0.6807, 0.9383], ["O", 0.557, 0.9233, 0.6297], ["B", 0.4554, 0.7402, 0.109], ["O", 0.1729, 0.8128, 0.7647], ["O", 0.7587, 0.7443, 0.8849], ["B", 0.3859, 0.9713, 0.8669], ["B", 0.7019, 0.6602, 0.8441], ["O", 0.4054, 0.4438, 0.5193], ["O", 0.1898, 0.3574, 0.9267], ["B", 0.4806, 0.7765, 0.2949], ["B", 0.2324, 0.2651, 0.8907], ["O", 0.6577, 0.3169, 0.0058], ["O", 0.6024, 0.4509, 0.7775], ["Ca", 0.0841, 0.2953, 0.7007], ["B", 0.7355, 0.9655, 0.4006], ["O", 0.7765, 0.3767, 0.8112], ["O", 0.7347, 0.3041, 0.2613], ["O", 0.883, 0.0812, 0.5719], ["B", 0.9489, 0.3308, 0.432], ["B", 0.6143, 0.6871, 0.1989], ["B", 0.3555, 0.3257, 0.6747], ["O", 0.7328, 0.0705, 0.375], ["B", 0.7538, 0.5729, 0.1185], ["Ca", 0.8897, 0.0447, 0.2674], ["B", 0.0779, 0.8259, 0.7067], ["O", 0.6002, 0.2718, 0.7161], ["B", 0.8562, 0.4106, 0.5788], ["O", 0.0305, 0.0087, 0.3988], ["O", 0.4866, 0.3351, 0.086], ["B", 0.9347, 0.6013, 0.0145], ["O", 0.8829, 0.8625, 0.9589], ["O", 0.2669, 0.6062, 0.9659], ["B", 0.2482, 0.5735, 0.3107], ["O", 0.9593, 0.3247, 0.8405], ["O", 0.0845, 0.759, 0.4015], ["B", 0.0084, 0.2956, 0.2456], ["O", 0.6486, 0.9195, 0.4612], ["O", 0.0855, 0.3083, 0.1737], ["B", 0.6469, 0.9348, 0.568], ["B", 0.8823, 0.3656, 0.7799], ["O", 0.0346, 0.7218, 0.2149], ["B", 0.0074, 0.0785, 0.0654], ["B", 0.4269, 0.6955, 0.4579], ["O", 0.281, 0.6006, 0.6813], ["O", 0.5864, 0.7443, 0.2879], ["O", 0.2661, 0.5003, 0.2281], ["Ca", 0.1522, 0.6138, 0.1032], ["O", 0.4755, 0.6282, 0.6857], ["O", 0.3679, 0.7067, 0.5508], ["O", 0.9123, 0.2389, 0.2209], ["O", 0.6945, 0.6535, 0.5404], ["B", 0.5014, 0.6423, 0.7925], ["O", 0.3637, 0.1865, 0.0731], ["O", 0.5985, 0.6815, 0.8188], ["O", 0.1996, 0.6652, 0.2791], ["O", 0.2007, 0.1009, 0.3399], ["O", 0.1291, 0.9599, 0.875], ["O", 0.7486, 0.5612, 0.8314], ["Ca", 0.1997, 0.1685, 0.1708], ["B", 0.5453, 0.3587, 0.7476], ["O", 0.16, 0.1896, 0.8402], ["O", 0.7126, 0.1572, 0.6199], ["B", 0.8806, 0.9289, 0.0481], ["B", 0.3404, 0.419, 0.2516], ["B", 0.7236, 0.3846, 0.059], ["O", 0.0603, 0.1546, 0.9963], ["O", 0.4231, 0.7916, 0.2018], ["O", 0.5491, 0.325, 0.4837], ["B", 0.36, 0.6563, 0.9535], ["B", 0.7097, 0.4612, 0.8048], ["O", 0.8231, 0.3476, 0.0947], ["O", 0.4117, 0.4353, 0.3298], ["O", 0.5517, 0.6847, 0.1089], ["O", 0.7433, 0.9661, 0.6179], ["O", 0.0526, 0.7642, 0.6241], ["Ca", 0.0187, 0.3514, 0.0076], ["O", 0.3873, 0.0562, 0.9318], ["Ca", 0.1774, 0.6701, 0.5377], ["Ca", 0.29, 0.4816, 0.8264], ["O", 0.3381, 0.2395, 0.8914], ["B", 0.0734, 0.1423, 0.8871], ["B", 0.4036, 0.168, 0.9562], ["O", 0.5675, 0.0876, 0.7312], ["O", 0.7104, 0.6349, 0.2017], ["B", 0.0433, 0.9843, 0.8081], ["O", 0.8938, 0.2341, 0.4556], ["O", 0.8633, 0.6957, 0.4382], ["B", 0.3711, 0.6404, 0.6436], ["O", 0.0162, 0.3401, 0.3466], ["B", 0.4515, 0.3391, 0.5223], ["B", 0.8576, 0.7615, 0.9291], ["B", 0.3925, 0.5037, 0.4226], ["O", 0.9317, 0.4183, 0.4937], ["O", 0.012, 0.915, 0.7296], ["B", 0.7783, 0.6738, 0.4887], ["O", 0.4588, 0.9435, 0.7877], ["O", 0.0394, 0.1924, 0.5715], ["O", 0.6977, 0.4914, 0.0735], ["O", 0.2552, 0.3479, 0.7005], ["O", 0.0492, 0.0622, 0.1615], ["Ca", 0.7001, 0.246, 0.428]]}, "structure_after_r2scan": {"lattice_angstrom": [[12.423, 0.323, 0.273], [0.323, 11.86, -0.465], [0.273, -0.465, 12.854]], "sites_fractional": [["B", 0.6466, 0.1584, 0.6958], ["B", 0.8022, 0.3167, 0.21], ["B", 0.967, 0.1439, 0.5261], ["O", 0.4016, 0.7492, 0.043], ["O", 0.4433, 0.3749, 0.7585], ["B", 0.2073, 0.8886, 0.7959], ["B", 0.405, 0.2407, 0.1334], ["B", 0.5579, 0.9656, 0.7271], ["Ca", 0.608, 0.5208, 0.5784], ["O", 0.9292, 0.3941, 0.6627], ["O", 0.4073, 0.6422, 0.8739], ["B", 0.8011, 0.0475, 0.5946], ["O", 0.0038, 0.5683, 0.0017], ["O", 0.7653, 0.4102, 0.5667], ["O", 0.4056, 0.2627, 0.6049], ["O", 0.432, 0.7672, 0.4064], ["O", 0.0014, 0.0944, 0.8462], ["O", 0.8994, 0.0714, 0.0394], ["B", 0.5428, 0.2617, 0.0053], ["O", 0.8293, 0.6444, 0.0619], ["B", 0.1047, 0.6992, 0.3037], ["O", 0.4766, 0.5809, 0.4612], ["Ca", 0.8595, 0.7597, 0.2335], ["O", 0.8587, 0.9203, 0.1461], ["O", 0.3547, 0.2811, 0.228], ["B", 0.1155, 0.0268, 0.3354], ["O", 0.3147, 0.8855, 0.8074], ["O", 0.8105, 0.8991, 0.3591], ["O", 0.2959, 0.5616, 0.4074], ["Ca", 0.9514, 0.8478, 0.4692], ["O", 0.5, 0.1843, 0.9411], ["O", 0.9184, 0.7245, 0.9233], ["O", 0.5864, 0.8894, 0.6439], ["B", 0.459, 0.7316, 0.127], ["O", 0.1659, 0.8279, 0.7121], ["O", 0.7462, 0.7808, 0.8586], ["B", 0.3868, 0.9655, 0.8436], ["B", 0.6928, 0.6878, 0.8297], ["O", 0.373, 0.4263, 0.5174], ["O", 0.1712, 0.3888, 0.9418], ["B", 0.4821, 0.7508, 0.3104], ["B", 0.2192, 0.2866, 0.912], ["O", 0.6319, 0.3221, 0.9798], ["O", 0.6055, 0.4625, 0.7695], ["Ca", 0.0994, 0.2784, 0.7006], ["B", 0.7237, 0.9613, 0.4051], ["O", 0.7849, 0.391, 0.7941], ["O", 0.7915, 0.2688, 0.2982], ["O", 0.9028, 0.0538, 0.5531], ["B", 0.957, 0.3077, 0.4127], ["B", 0.6126, 0.6449, 0.2003], ["B", 0.3649, 0.3194, 0.6959], ["O", 0.7144, 0.0735, 0.3998], ["B", 0.7639, 0.5619, 0.0897], ["Ca", 0.8715, 0.0645, 0.2864], ["B", 0.0545, 0.8357, 0.6912], ["O", 0.6152, 0.2668, 0.7262], ["B", 0.8713, 0.403, 0.5722], ["O", 0.0311, 0.9797, 0.3637], ["O", 0.495, 0.2929, 0.1036], ["B", 0.9228, 0.6421, 0.9913], ["O", 0.8377, 0.9094, 0.9599], ["O", 0.2762, 0.6093, 0.9975], ["B", 0.2691, 0.5625, 0.3059], ["O", 0.9663, 0.3401, 0.828], ["O", 0.0973, 0.7355, 0.4049], ["B", 0.9982, 0.3582, 0.2229], ["O", 0.6455, 0.9071, 0.4665], ["O", 0.0844, 0.3802, 0.1628], ["B", 0.6627, 0.9099, 0.5689], ["B", 0.8926, 0.3767, 0.765], ["O", 0.0329, 0.7012, 0.2282], ["B", 0.9849, 0.1208, 0.0818], ["B", 0.4296, 0.6889, 0.4789], ["O", 0.2818, 0.6086, 0.6919], ["O", 0.583, 0.6951, 0.2967], ["O", 0.3025, 0.4736, 0.2334], ["Ca", 0.1482, 0.5564, 0.1078], ["O", 0.4735, 0.6459, 0.7004], ["O", 0.3682, 0.7178, 0.5694], ["O", 0.8974, 0.3679, 0.1771], ["O", 0.7054, 0.6632, 0.5346], ["B", 0.4902, 0.6625, 0.806], ["O", 0.356, 0.1609, 0.075], ["O", 0.5838, 0.6981, 0.8409], ["O", 0.2063, 0.6419, 0.2643], ["O", 0.196, 0.0777, 0.3068], ["O", 0.1351, 0.9539, 0.8617], ["O", 0.7471, 0.5865, 0.797], ["Ca", 0.1827, 0.1991, 0.1825], ["B", 0.5537, 0.3608, 0.7528], ["O", 0.1552, 0.2026, 0.8598], ["O", 0.7384, 0.1449, 0.6277], ["B", 0.8653, 0.9623, 0.0536], ["B", 0.3707, 0.3903, 0.2691], ["B", 0.7003, 0.3661, 0.0502], ["O", 0.051, 0.1814, 0.0118], ["O", 0.4303, 0.7832, 0.2243], ["O", 0.5532, 0.3469, 0.5195], ["B", 0.3608, 0.6677, 0.9753], ["B", 0.7133, 0.4778, 0.787], ["O", 0.7236, 0.3123, 0.1359], ["O", 0.4382, 0.4179, 0.3431], ["O", 0.5494, 0.6561, 0.1166], ["O", 0.7652, 0.9412, 0.6002], ["O", 0.0221, 0.7718, 0.6118], ["Ca", 0.9914, 0.3819, 0.9976], ["O", 0.3543, 0.0547, 0.9084], ["Ca", 0.1814, 0.6811, 0.5489], ["Ca", 0.2812, 0.5002, 0.8375], ["O", 0.3236, 0.2588, 0.9254], ["B", 0.0695, 0.1571, 0.9057], ["B", 0.3857, 0.1603, 0.9567], ["O", 0.5932, 0.0732, 0.7312], ["O", 0.7106, 0.5873, 0.1866], ["B", 0.0382, 0.9862, 0.8201], ["O", 0.9257, 0.2018, 0.442], ["O", 0.8569, 0.6806, 0.4024], ["B", 0.3697, 0.6539, 0.6588], ["O", 0.0121, 0.3188, 0.3198], ["B", 0.4472, 0.3423, 0.541], ["B", 0.8344, 0.8038, 0.9147], ["B", 0.3979, 0.493, 0.4331], ["O", 0.9396, 0.3991, 0.4816], ["O", 0.9894, 0.9176, 0.7497], ["B", 0.7797, 0.6694, 0.4667], ["O", 0.4899, 0.9372, 0.8041], ["O", 0.0547, 0.1677, 0.5722], ["O", 0.7517, 0.4654, 0.0286], ["O", 0.2624, 0.3413, 0.7267], ["O", 0.014, 0.1247, 0.1791], ["Ca", 0.7049, 0.2546, 0.4566]]}, "run_times": ["r²SCAN and HSE06 on the channel's crystal in our DFT code (8 atoms): 8 s on 16 vCPUs (Intel Xeon).", "melt, quench and vibrations of the glass with PET-MAD, 6 runs (132 atoms): 2,603 to 2,771 s each on 4 vCPUs (AMD EPYC).", "r²SCAN relaxation of the glass in our DFT code, 6 runs (132 atoms): 469 to 1,040 s each on 16 vCPUs (Intel Xeon).", "levels of the glass in our DFT code, once with HSE06 and twice with dielectric-dependent PBE0, 6 runs (132 atoms): 248 to 482 s each on 16 vCPUs (AMD EPYC, Intel Xeon).", "melt and quench of the insulator on the channel with PET-MAD, 10 runs (300 atoms): 703 to 1,943 s each on 16 vCPUs (AMD EPYC, Intel Xeon).", "r²SCAN relaxation of the stack in our DFT code, 10 runs (396 atoms): 259 to 639 s each on 16 vCPUs (AMD EPYC, Intel Xeon)."]}